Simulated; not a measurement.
{"formula": "TmAgTe2", "space_group": "P-3m1", "property": "phonon spectrum", "method": {"name": "harmonic phonons by finite displacements in r²SCAN+rVV10", "program": "Our DFT code for the forces and phonopy 4.13 for the interpolation, with our own scripts for the force constants and sums", "known_error": "In our tests of r²SCAN on insulators without moments, the highest optical frequency at Γ, without any longitudinal shift, was typically 1.3% from the measured one (91 crystals) and the entropy at 298 K 1.2% (62), with nine in ten within about 6 and 4%, but one soft polar mode was 30% too low."}, "notes": ["The force constants are from frozen waves at 4 distinct wavevectors, on a superlattice that is at least 8 Å across.", "The LO–TO splitting is from Born charges and ε∞ found by perturbation theory in our DFT code with r²SCAN.", "The optical frequencies at Γ are without the shift of the longitudinal modes.", "On a superlattice under 10 Å across the displacements may be off by 5% or more, since it has few of the long waves on which they rest.", "The sums over the modes are given whether or not the crystal survives to each temperature, and leave out anharmonicity and thermal expansion.", "The sums also lack the part of the 4f electrons that are held in the core.", "An instability between the calculated wavevectors could be missed, as could a weak one to a uniform strain.", "The Debye temperature is that of a Debye spectrum with the same mean frequency, and can lie far from the usual one, which rests on the sound waves.", "The dispersion's lines are in the reciprocal axes of the conventional cell, and run from Γ up to the wave that doubles the primitive cell. A point with * is interpolated, which is least sure for the lowest branches, and can make a real mode imaginary. At ζ = 0 the longitudinal modes have their shift for that direction. On a superlattice under 10 Å across, a low mode with * can be off by half or more, as one was in our test of HfVGe.", "Our tests of these vibrations against measurement had no crystal with a partly filled 4f shell in the core.", "The values leave out spin–orbit coupling.", "The remaining notes are on the crystal's structure and ground state.", "Tm is calculated as trivalent, with its 4f electrons held in the core, so their moment and levels are left out. Its PAW file is pslibrary's, regenerated with an added f projector that was set by agreement with VASP.", "Tm's empty 4f level may really lie below the conduction band, and narrow the gap.", "r²SCAN+rVV10 puts Cu's and Ag's filled d levels too high, so such a compound's gap is typically 0.6 to 1.1 eV too narrow, and can close.", "With spin–orbit coupling a gap in r²SCAN+rVV10 is usually too narrow, so it needn't be nearer the real one than the gap without.", "The ground state's values with spin–orbit coupling are our DFT code's without it, plus the changes that VASP finds in r²SCAN, since our DFT code can't add it with our PAW files that hold 4f electrons in the core."], "caution": "The crystal's structure or ground state is in some doubt; see the notes after the results.", "values": {"has_imaginary_modes": false, "highest_frequency_cm-1": 166, "optical_frequencies_at_gamma_cm-1": [51, 51, 71, 101, 101, 109, 109, 132, 145], "highest_longitudinal_frequency_at_gamma_cm-1": 163, "frequencies_at_zone_boundary_cm-1": {"A": [29, 29, 42, 42, 67, 70, 102, 102, 109, 109, 121, 166], "M": [34, 46, 51, 72, 73, 94, 96, 101, 117, 132, 133, 144], "L": [44, 52, 60, 61, 66, 80, 108, 108, 111, 131, 137, 138]}, "dispersion_cm-1": {"(ζ, 0, 0)": {"ζ = 0": [0, 0, 0, 51, 53, 71, 101, 101, 109, 132, 145, 150], "ζ = 1/8*": [19, 22, 37, 53, 55, 69, 98, 104, 112, 129, 142, 150], "ζ = 1/4*": [30, 39, 54, 61, 66, 72, 96, 109, 115, 124, 136, 150], "ζ = 3/8*": [33, 47, 53, 68, 69, 90, 96, 106, 116, 124, 135, 147], "ζ = 1/2": [34, 46, 51, 72, 73, 94, 96, 101, 117, 132, 133, 144]}, "(ζ, ζ, 0)": {"ζ = 0": [0, 0, 0, 51, 53, 71, 101, 101, 109, 132, 145, 150], "ζ = 1/6*": [37, 44, 54, 60, 68, 75, 100, 104, 121, 123, 135, 146], "ζ = 1/4*": [45, 51, 54, 63, 73, 84, 104, 110, 123, 125, 134, 137], "ζ = 1/3*": [43, 54, 54, 68, 78, 78, 114, 114, 122, 128, 128, 131], "ζ = 1/2": [34, 46, 51, 72, 73, 94, 96, 101, 117, 132, 133, 144]}, "(0, 0, ζ)": {"ζ = 0": [0, 0, 0, 51, 51, 83, 101, 101, 109, 109, 132, 163], "ζ = 1/8*": [9, 9, 20, 50, 50, 83, 101, 101, 109, 109, 131, 163], "ζ = 1/4*": [18, 18, 39, 48, 48, 81, 101, 101, 109, 109, 127, 164], "ζ = 3/8*": [26, 26, 44, 44, 56, 77, 102, 102, 109, 109, 122, 165], "ζ = 1/2": [29, 29, 42, 42, 67, 70, 102, 102, 109, 109, 121, 166]}}, "density_of_states": {"bin_width_cm-1": 10, "percent_of_modes": [0, 0, 1, 4, 12, 10, 8, 7, 6, 4, 11, 7, 11, 12, 4, 1, 0]}, "mean_frequency_cm-1": 90, "mean_frequency_by_element_cm-1": {"Ag": 57, "Tm": 93, "Te": 104}, "debye_temperature_of_the_mean_frequency_K": 172, "widest_gap_cm-1": 0, "zero_point_energy_meV_per_atom": 16.7, "vibrational_free_energy_meV_per_atom": {"50 K": 15, "100 K": 6, "200 K": -26, "298 K": -71, "600 K": -252, "1000 K": -553}, "vibrational_entropy_J_per_K_mol_atoms": {"50 K": 9.9, "100 K": 22.7, "200 K": 38.7, "298 K": 48.3, "600 K": 65.6, "1000 K": 78.3}, "isochoric_heat_capacity_J_per_K_mol_atoms": {"50 K": 14.9, "100 K": 21.5, "200 K": 24.0, "298 K": 24.5, "600 K": 24.8, "1000 K": 24.9}, "isochoric_specific_heat_at_298_K_J_per_g_K": 0.184, "mean_on_site_force_constant_N_per_m": {"Ag": 23, "Tm": 99, "Te": 88}, "rms_displacement_along_one_axis_at_298_K_Å": {"Ag": 0.165, "Tm": 0.097, "Te": 0.097}, "rms_displacement_along_one_axis_at_0_K_Å": {"Ag": 0.055, "Tm": 0.036, "Te": 0.038}, "rms_displacement_by_axis_at_298_K_Å": {"Ag": {"c": 0.154, "perpendicular to c": 0.169}, "Tm": {"c": 0.096, "perpendicular to c": 0.098}, "Te": {"c": 0.095, "perpendicular to c": 0.097}}}, "structure": {"cell": {"a": 4.289, "c": 6.942}, "sites": [["Ag", "1a", 0, 0, 0], ["Tm", "1b", 0, 0, 0.5], ["Te", "2d", "1/3", "2/3", 0.2472]], "relaxed_in": "r²SCAN+rVV10", "starting_structure": "a calculated one from the Materials Project"}, "ground_state": {"method": "r²SCAN+rVV10", "program": "our DFT code", "energy_above_hull_meV_per_atom": 5, "magnetic_order_without_4f_moments": "none"}, "notes_on_the_results": {"notes": ["The zone's boundary is listed only where a wave doubles the cell. The softest mode there has 52% of its kinetic energy on Te and 48% on Tm, and moves the atoms mostly perpendicular to c. Tm moves furthest.", "The spectrum has no gap wider than 6 cm⁻¹.", "The remaining notes are on the crystal's structure and ground state.", "The ground state's band edges weren't searched for again with spin–orbit coupling, so its gap with that may be too wide."]}, "run_times": {"this_property": ["Our DFT code, r²SCAN+rVV10 single point (4 atoms, 576 k-points): 13 s on 4 vCPUs (AMD EPYC).", "Our DFT code, r²SCAN+rVV10 single point, 18 runs: from 13 s (4 atoms, 576 k-points) to 29 s (8 atoms, 288 k-points) on 16 vCPUs (AMD EPYC), summing to 6.8 min.", "Our DFT code, r²SCAN DFPT permittivity and Born charges with their ground state (4 atoms, 243 k-points, 864-point k-mesh for the field's response in a reduced basis, 2,048-point k-mesh for the sum of the electric susceptibility): 3.8 min on 4 vCPUs (AMD EPYC).", "phonopy, phonon spectrum and thermal properties from given force constants (4 atoms): 1 s on 4 vCPUs (AMD EPYC).", "phonopy, phonon density of states from given force constants (4 atoms): 2 s on 4 vCPUs (AMD EPYC).", "phonopy, phonon dispersion from given force constants (4 atoms): 1 s on 4 vCPUs (AMD EPYC).", "Together these used 2.1 vCPU-hours."]}}